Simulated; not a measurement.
{"formula": "BaZn2Si2O7", "space_group": "Cmcm", "property": "point defect", "of": {"defect": "Ni on Zn's site"}, "method": {"name": "r²SCAN supercell at one k-point, searched from several starting structures in PBEsol, relaxed in VASP, given its energies by single points in our DFT code, corrected for its size, and set against HSE06's band edges", "program": "VASP 6.6.1 for the supercells' structures, with our DFT code for their energies, our DFT code for the band edges and the permittivity, and pydefect 0.10.1 for the correction", "known_error": "Twenty-nine levels of Ti to Cu, nearly all in tetrahedral semiconductors, were 0.2 eV from measured ones on average, but both in gaps of over 3.5 eV were 0.8 too high; formation energies were 0.5 eV off for Schottky and Frenkel pairs, nearly all in halides, and a like calculation of neutral oxygen vacancies was 0.8 eV off. All those tests but the oxygen vacancies' had VASP's energies for the supercells, and not our DFT code's. The cells weren't relaxed again in our DFT code, which would usually change the energies only slightly. A capture's relaxation and emission peak are more sensitive to that."}, "notes": ["Charges from +2 to −2 were calculated, in a supercell of 72 atoms whose images lie 10.1 Å apart. There, at one mean-value k-point, away from Γ, VASP relaxed 24 defect structures with PBEsol, and then, with r²SCAN, the best at each charge that the defect held. A relaxation stops, often at its first step in the second functional, once it is predicted to gain under 4 meV more in the first or 8 meV in the second, and that gain is counted. One that runs out of steps may have up to 50 meV left. The size correction (after Kumagai and Oba) uses a static permittivity of 8.1 to 10.4 by axis.", "Where Ni has a partly filled d or f shell, its levels are less sure, since r²SCAN misplaces such a shell.", "An electron that might trap itself beside it wasn't sought. Only the nearest neighbours are listed, so longer bonds may be left out. HSE06 often makes so wide a gap too narrow, by a few tenths of an eV or, in the widest, by over 2 eV, so levels may lie further from one edge or both than is given, and one just inside the true gap may be missed. The edges' error also passes into the formation energies of charged states, and of those with a shallow or localised carrier.", "The remaining notes are on the crystal's structure and ground state.", "The gap in r²SCAN is typically 20 to 30% too narrow, by our tests."], "values": {"host_band_gap_eV": 5.27, "stable_charges": [1, 0, -1], "transition_levels": [{"charges": "+1/0", "above_valence_band_eV": 1.57, "below_conduction_band_eV": 3.7}, {"charges": "0/-1", "above_valence_band_eV": 4.65, "below_conduction_band_eV": 0.62}], "formation_energy_with_fermi_level_at_valence_band_top_eV": {"+2": -0.6, "+1": -0.99, "0": 0.58, "-1": 5.23, "-2": 10.77}, "formation_energy_with_fermi_level_in_mid_gap_eV": 0.58, "growth_for_these_energies": {"favours_the_defect": "most", "chemical_potentials_from_elements_at_0_K_eV": {"Ni": 0.0, "Zn": -1.05}, "in_equilibrium_with": ["solid NiO from the Materials Project", "solid BaSi₂O₅ from the Materials Project"]}, "unpaired_electrons": {"+1": 3, "0": 2, "-1": 1}, "capture_of_a_carrier": {"charge_before": 1, "captures": "electron", "zero_phonon_line_eV": 3.7, "relaxation_energy_eV": 1.48, "mean_phonon_energy_meV": 63, "huang_rhys_factor": 23.4, "classical_barrier_to_nonradiative_capture_eV": 0.83, "emission_peak_if_radiative_eV": 2.21, "emission_width_at_300_K_eV": 0.79}}, "structure": {"cell": {"a": 12.96, "b": 7.838, "c": 6.625}, "sites": [["Ba", "4c", 0, 0.2335, 0.25], ["Zn", "8e", 0.2747, 0, 0], ["Si", "8g", 0.1187, 0.7962, 0.25], ["O", "4c", 0, 0.881, 0.25], ["O", "8g", 0.1929, 0.9663, 0.25], ["O", "16h", 0.1317, 0.3104, 0.5445]], "relaxed_in": "r²SCAN", "starting_structure": "a calculated one from the Materials Project"}, "ground_state": {"method": "r²SCAN", "program": "our DFT code", "energy_above_hull_meV_per_atom": 0, "magnetic_order": "none"}, "notes_on_the_results": {"notes": ["Aligned by the mean electrostatic potential, HSE06's valence-band top lies 0.90 eV below r²SCAN's, and its conduction-band bottom 0.37 eV above r²SCAN's, whose gap is 4.00 eV with the supercell's settings. Unless it is said below, a deep level stays put while those edges move, so its depth changes by that edge's shift.", "The formation energies and levels are from single points in our DFT code with r²SCAN, at the same k-point, on the structures that VASP relaxed: the perfect cell's and the defect's at charges of +2, +1, 0, −1 and −2. The elements' energies are our DFT code's too, as the chemical potentials are. The structures, the spins, the orbitals that decide which states count and the relaxation that follows a capture are VASP's. So are r²SCAN's own gap and band edges above.", "At a charge of 0, with two unpaired electrons and 89% of the atoms' spin on one Ni, it has 4 O at 1.95 to 1.99 Å, where Zn had 4 O at 1.94 to 1.98 Å. At a charge of −1, with one unpaired electron and 91% of the atoms' spin on one Ni, it has 3 O at 1.90 to 1.99 Å, where Zn had 4 O at 1.94 to 1.98 Å (of which 1 O is now 2.73 Å away), and lies 0.6 Å off the site. At a charge of +1, with three unpaired electrons and 70% of the atoms' spin on one Ni, it has 4 O at 1.85 to 1.89 Å, where Zn had 4 O at 1.94 to 1.98 Å.", "At a charge of −2 it or the atoms near it can rearrange, but the best such structure that was found misses being stable by 0.27 eV where it comes nearest: it has 2 O at 1.84 Å, where Zn had 4 O at 1.94 to 1.98 Å (of which 2 O are now 2.99 to 3.02 Å away), and lies 1.1 Å off the site.", "At a charge of +1 the defect can capture an electron from the conduction-band bottom, which frees 3.70 eV. The atoms then move, by 3.6 amu^½ Å in mass-weighted distance, and give 1.48 eV to phonons, so the emission peaks at 2.21 eV. Of that relaxation, 0.45 eV is the correction for the cell's size, mostly for the ions' polarisation beyond it. The motion and its forces are only those within the cell. By the forces that set off that motion, the phonons' mean energy is 63 meV, and so the Huang–Rhys factor is 23. That makes the band 0.72 eV wide at half its height in the cold, and 0.79 eV at 300 K. The two states' parabolas cross 0.83 eV up, which is the classical barrier to capture without light. Any error in HSE06's gap passes into these energies. Stiff modes rule the phonons' mean energy, so the Huang–Rhys factor is a lower bound. This isn't the light of a transition within Ni's own d or f shells, which wasn't calculated. In our tests in GaN, this method's emission peaks were 0.15 to 0.9 eV too low.", "O₂ is taken as no richer than at 1000 K and 1 bar, and all else is at 0 K. With the Fermi level less than 0.99 eV above the valence-band top, or less than 0.04 eV below the conduction-band bottom, its energy is below zero, so it would form until it had pushed the Fermi level back.", "The remaining notes are on the crystal's structure and ground state.", "The crystal's relaxation began in space group Cmc2_1 with 24 atoms in the primitive cell, and ended within 0.03 Å of the higher symmetry of space group Cmcm."]}, "run_times": {"this_property": ["Our DFT code, r²SCAN single point, 7 runs: from 12 s (24 atoms, 36 k-points) to 2.3 min (72 atoms, 1 k-point, spin-polarised) on 4 vCPUs, summing to 6.8 min.", "Our DFT code, HSE06 single point with band energies (24 atoms, 3×3×3 k-mesh, bands at 1 k-point): 62 s on 16 vCPUs (AMD EPYC).", "Our DFT code, r²SCAN single point with band energies (24 atoms, 64 k-points, bands at 4 k-points): 19 s on 4 vCPUs (AMD EPYC).", "Our DFT code, r²SCAN DFPT Γ-point phonons, permittivity and Born charges with their ground state (24 atoms, 36 k-points, further k-points of its own for the field's response): 44 s on 16 vCPUs (AMD EPYC).", "pydefect, finite-size charge corrections, 26 runs: 2 to 3 s each on 4 vCPUs, summing to 75 s.", "Its runs, timed or not, include those on the perfect crystal, and any on an element, but not those behind its hull of competing phases."]}}